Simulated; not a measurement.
{"formula": "Tl2Ba(SeO3)2", "space_group": "R-3m", "property": "spin–orbit splittings at the band edges", "method": {"name": "r²SCAN with spin–orbit coupling", "program": "dft", "known_error": "In our tests on 11 semiconductors with no atom heavier than tellurium, r²SCAN's split-off energies were typically 5% under the measured ones (in Carrier and Wei, arXiv:cond-mat/0403409), while its gaps are usually too narrow, and its spin splittings have had only one test against measurement (Sakano et al., arXiv:1205.3005)."}, "notes": ["The bands, and so the gap, were made self-consistent with spin–orbit coupling, with no atom moved.", "The crystal has an inversion, which with time reversal keeps every level twofold, so no band's spins are split.", "Coordinates of k are in the reciprocal axes of the conventional cell.", "The remaining notes are on the crystal's structure and ground state.", "The gap in r²SCAN+rVV10 is typically 20 to 30% too narrow, by our tests.", "With spin–orbit coupling a gap in r²SCAN+rVV10 is usually too narrow, so it needn't be nearer the real one than the gap without."], "values": {"r²SCAN_gap_without_the_coupling_eV": 3.97, "r²SCAN_gap_with_the_coupling_eV": 3.76, "valence_top_at": "zone-boundary point k = (0, 0.5, 1)", "conduction_bottom_at": "zone-boundary point k = (0.5, 0, 0.5)", "valence_spin_splitting_meV": 0, "valence_spin_splitting_coefficient_α_eV_Å": 0, "conduction_spin_splitting_meV": 0, "conduction_spin_splitting_coefficient_α_eV_Å": 0}, "structure": {"cell": {"a": 6.491, "c": 24.381}, "sites": [["Tl", "6c", 0, 0, 0.2864], ["Ba", "3a", 0, 0, 0], ["Se", "6c", 0, 0, 0.4185], ["O", "18h", 0.134, 0.866, 0.6135]], "relaxed_in": "r²SCAN+rVV10", "starting_structure": "a calculated one from the Alexandria database"}, "ground_state": {"method": "r²SCAN+rVV10", "program": "dft", "energy_above_hull_meV_per_atom": 117, "magnetic_order": "none"}, "notes_on_the_results": {"notes": ["Without the coupling, neither edge is a threefold level that lies clear of the other bands, so no split-off energy is given."]}, "run_times": {"this_property": ["r²SCAN single point, 2 runs (11 atoms): 11 s (36 k-points) and 26 s (196 k-points) on 4 vCPUs (Intel Xeon).", "r²SCAN single point with band energies, 3 runs (11 atoms, 36 k-points): from 13 s (bands at 15 k-points) to 31 s (bands at 41 k-points) on 4 vCPUs (Intel Xeon), summing to 73 s.", "r²SCAN+SOC single point with band energies (11 atoms, 36 k-points, with a search for the band edges over many further k-points): 5 s on 16 vCPUs (AMD EPYC).", "Together these used 8.7 vCPU-minutes."]}}